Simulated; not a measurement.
{"formula": "Y2AgC", "space_group": "P2_1/m", "property": "plasma frequency and Fermi velocity", "method": {"name": "r²SCAN", "program": "The DFT code and BoltzTraP2 26.3.1", "known_error": "In our tests on 28 metals, its plasma frequencies missed the measured ones by 13% in the median and were mostly too high, most of all in the magnets Fe and FeSn, at 1.7 and 2.6 times the measured."}, "notes": ["BoltzTraP2 interpolated the bands from 882 irreducible k-points. The sums over the Fermi surface are at 300 K, without spin–orbit coupling. The plasma frequency is Drude's, unscreened. All electrons are taken to have one mean free path λ, which isn't calculated. Correlations that make electrons heavier are left out.", "These are the figures of the magnetic order that is given, and can change much with that order."], "caution": "The crystal's structure or ground state is in some doubt; see the notes after the results.", "values": {"plasma_frequency_eV": 3.37, "rms_fermi_velocity_1e5_m_per_s": 4.31, "resistivity_times_mean_free_path_1e-16_ohm_m2": 20.3, "lowest_plasma_frequency_eV": 2.46, "highest_plasma_frequency_eV": 3.85, "resistivity_times_mean_free_path_along_best_axis_1e-16_ohm_m2": 16.3, "resistivity_times_mean_free_path_along_worst_axis_1e-16_ohm_m2": 32.3, "spin_polarisation_of_current_percent": 27}, "structure": {"cell": {"a": 6.338, "b": 3.668, "c": 7.609, "beta": 106.67}, "sites": [["Y", "2e", 0.018, 0.25, 0.3128], ["Y", "2e", 0.4766, 0.25, 0.6769], ["Ag", "2e", 0.2865, 0.25, 0.0015], ["C", "2e", 0.7539, 0.25, 0.504]], "relaxed_in": "r²SCAN", "starting_structure": "a calculated one from the Alexandria database"}, "ground_state": {"method": "r²SCAN", "program": "dft", "energy_above_hull_meV_per_atom": 57, "magnetic_order": "ferromagnetic"}, "notes_on_the_results": {"notes": ["The plasma frequency is 3.85 eV along b, 3.63 at 3° from a and 2.46 at 3° from the normal to the ab plane, with a root mean square of 3.37.", "The resistivity times λ is 16.3 × 10⁻¹⁶ Ω m² along b, 18.0 at 4° from a and 32.3 at 4° from the normal to the ab plane, with a harmonic mean of 20.3.", "The mean plasma frequency is 2.68 eV for the majority spin and 2.04 eV for the minority spin, which add in squares. In these sums the two spins have 0.40 and 0.10 states per eV and atom, with root-mean-square velocities of 3.82 and 5.94 × 10⁵ m/s. With one relaxation time, the current's spin polarisation is 27%, in favour of the majority spin.", "The remaining notes are on the crystal's structure and ground state.", "DFT often gives a metal weak moments that the real one lacks, so this one's may not be real."]}, "run_times": {"this_property": ["r²SCAN single point with band energies, 5 runs (8 atoms, 540 k-points, spin-polarised): from 15 s (bands at 320 k-points) to 63 s (bands at 124 k-points) on 16 vCPUs, summing to 3.9 min.", "BoltzTraP2, band interpolation and Boltzmann transport, 3 runs (8 atoms, 8 bands): from 4 s (124 irreducible k-points) to 7 s (882 irreducible k-points) on 4 vCPUs (AMD EPYC), summing to 16 s.", "Together these used 63 vCPU-minutes."]}}